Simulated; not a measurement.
{"formula": "Zr6Cr7", "space_group": "C2/m", "property": "orbital make-up of the electronic states", "method": {"name": "r²SCAN, with Löwdin's projections of the states", "program": "our DFT code", "known_error": "In our tests on 61 crystals, our DFT code and VASP agreed within 0.05 eV on a centre and 1 point on a share nine times in ten, but another choice of orbitals often changes a share by 10 to 60% of itself, and typically moves a centre by 0.1 eV, or by 0.3 for an early metal's d and 0.7 for a metal's p."}, "notes": ["Our DFT code projects the states on free atoms' orbitals, made orthogonal by Löwdin's method, and our own script averages over energy, so counts and shares are approximate.", "A shell's centre is the mean energy of the middle 80% of its filled states, over all its element's atoms, and its marks are the means around their 10% and 90% points. Its count includes its share of the bonds, so a formally empty shell has one too.", "Energies are from the Fermi level, and states are counted down to −17 eV. A shell may have gaps between its marks, so its centre is a mean and needn't be a level. Weight in a distant band can pull a mark far out, and the centre too.", "Densities of states are of both spins, and are converged to about 5%, except beside narrow peaks and in dips. Those at the Fermi level are averaged over about 0.1 eV, so beside a steep edge they take in its tail.", "The rest of the states lies in shells that aren't named, such as most elements' outer s, or in no orbital, as between the atoms. Most metals' empty p shells aren't projected on, so their neighbours' counts and shares take in part of that weight.", "The remaining notes are on the crystal's structure and ground state.", "r²SCAN puts the magnetic metals Cr, Fe and Co too low in energy beside many of their compounds, so one that has been made can seem unstable, most of all where that element is among its competing phases.", "r²SCAN can give a metal moments that are too large, or that the real one lacks, and can choose the wrong order.", "r²SCAN's large moments on Cr made several metals' volumes over 5% too large in our tests."], "caution": "The crystal's structure or ground state is in some doubt; see the notes after the results.", "structure": {"cell": {"a": 8.732, "b": 5.489, "c": 10.417, "beta": 108.6}, "sites": [["Zr", "4i", 0.1697, 0, 0.4998], ["Zr", "4i", 0.3501, 0, 0.0462], ["Zr", "4i", 0.4552, 0, 0.3571], ["Cr", "2a", 0, 0, 0], ["Cr", "4i", 0.0941, 0, 0.7743], ["Cr", "8j", 0.1539, 0.2508, 0.2151]], "relaxed_in": "r²SCAN", "starting_structure": "a calculated one from the Alexandria database"}, "values": {"filled_shells": {"Zr 4d": {"electrons_per_atom": 3.1, "centre_eV": -1.48, "lower_mark_eV": -3.2, "upper_mark_eV": -0.3}, "Cr 3d": {"electrons_per_atom": 5.0, "centre_eV": -1.9, "lower_mark_eV": -3.1, "upper_mark_eV": -0.7}}, "states_at_the_fermi_level_per_eV_per_atom": 0.89, "mean_states_per_eV_per_atom_in_ranges_from_the_fermi_level": {"−1.5 to 0 eV": 1.27, "−0.3 to 0 eV": 0.99, "0 to 0.3 eV": 0.91, "0 to 1.5 eV": 0.96}, "shares_at_the_fermi_level_percent": {"Zr 4d": 49, "Cr 3d": 36, "the rest": 16}, "states_at_the_fermi_level_per_eV_per_atom_of_its_element": {"Zr 4d": 0.93, "Cr 3d": 0.59}}, "ground_state": {"method": "r²SCAN", "program": "our DFT code", "energy_above_hull_meV_per_atom": 126, "magnetic_order": "antiferromagnetic"}, "notes_on_the_results": {"notes": ["Within 1.5 eV of the Fermi level the density of states, per eV and atom and averaged over about 0.1 eV, is highest (1.64) at −1.15 eV. Within 1.5 eV of the Fermi level it is lowest (0.84) at +0.10 eV.", "The remaining notes are on the crystal's structure and ground state.", "The crystal's relaxation began in space group R-3m with 13 atoms in the primitive cell, and didn't keep that symmetry.", "A non-collinear magnetic order, of which none was calculated, is likely to be lower."]}, "run_times": {"this_property": ["Our DFT code, r²SCAN single point with density of states (26 atoms, 192 k-points, 784-point k-mesh for the density of states, spin-polarised): 7.8 min on 16 vCPUs (Intel Xeon)."]}}